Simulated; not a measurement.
{"formula": "HoFe6Sn6", "space_group": "Immm", "property": "magnetic ground state among collinear orders", "method": {"name": "r²SCAN", "program": "our DFT code", "known_error": "On metals of V to Ni other than oxides and halides in our tests, it told rightly whether a magnet has a net moment or is an antiferromagnet in 82 of 96, made strong magnets' net moments 14% too large on average, and gave moments to 13 of 22 that have no magnetic order. Its competing phases and elements may have used any of our builds. Put on one zero, their energies agreed within 0.13 meV per atom in nine of ten, but about one magnetic run in fifty ended in another state."}, "notes": ["The moments are spins alone, and a site's is that within a sphere whose radius is about 0.4 of its atom's shortest bond.", "A label such as Fe1 counts that element's sites, in the structure's order.", "Ho is calculated as trivalent, with its 4f electrons held in the core, so their moment and levels are left out. Its PAW file is pslibrary's, regenerated with an added f projector that was set by agreement with VASP.", "r²SCAN puts the magnetic metals Cr, Fe and Co too low in energy beside many of their compounds, so one that has been made can seem unstable, most of all where that element is among its competing phases. r²SCAN puts grey tin, the reference for Sn, about 0.1 eV per atom too far below white tin, the metal (against the real difference in Mehl et al., arXiv:2010.07168). So a metal's formation energy can be about 0.1 eV too high for each Sn atom, as our fit to measured intermetallics also finds, with a wide scatter. That changes its energy above the hull only where elemental Sn is a competing phase.", "Plain r²SCAN's moments in the antiferromagnetic metals that we tested were about right where the measured ones are large, but 1 to 2 μB too high where those are about 2 μB or less. Plain r²SCAN also gives moments, small or large, to many metals that have no magnetic order.", "It has no run with spin–orbit coupling, since our DFT code can't add it with our PAW files that hold 4f electrons in the core, and we run VASP with it for magnetic cells of at most 48 atoms, where this one has 78."], "caution": "Some of these results are doubtful; see the notes after them.", "structure": {"cell": {"a": 5.411, "b": 8.955, "c": 28.05}, "sites": [["Ho", "2a", 0, 0, 0], ["Ho", "4j", 0.5, 0, 0.1694], ["Fe", "4h", 0, 0.2541, 0.5], ["Fe", "8k", 0.25, 0.25, 0.25], ["Fe", "8l", 0, 0.2471, 0.1668], ["Fe", "16o", 0.2495, 0.2467, 0.0833], ["Sn", "4g", 0, 0.3354, 0], ["Sn", "4i", 0, 0, 0.112], ["Sn", "4i", 0, 0, 0.2238], ["Sn", "4i", 0, 0, 0.4448], ["Sn", "4j", 0.5, 0, 0.0563], ["Sn", "4j", 0.5, 0, 0.2804], ["Sn", "4j", 0.5, 0, 0.3903], ["Sn", "8l", 0, 0.1641, 0.3338]], "relaxed_in": "r²SCAN", "starting_structure": "a measured one from the Crystallography Open Database"}, "values": {"magnetic_order_without_4f_moments": "antiferromagnetic", "kind_of_order_is_decided_in_this_method": true, "net_moment_without_4f_moments_μB_per_formula_unit": 0.0, "site_moments_without_4f_moments_μB": {"Fe1": [2.73, -2.73], "Fe2": [2.71, -2.71], "Fe3": [2.72, -2.72], "Fe4": [2.72, -2.72], "Sn1": [0.03, -0.03], "Sn8": [0.03, -0.03]}, "list_of_orders": [{"order": "the ground state's order (spins opposed in none of the Fe2–Fe3 pairs at 2.70 Å, none of the Fe3–Fe4 pairs at 2.70 Å, none of the Fe1–Fe4 pairs at 2.70 Å and all of the Fe1–Fe1 pairs at 4.43 Å)", "energy_meV_per_magnetic_atom": -3.5}, {"order": "parallel spins", "energy_meV_per_magnetic_atom": 0}, {"order": "spins opposed in all of the Fe2–Fe3 pairs at 2.70 Å, none of the Fe3–Fe4 pairs at 2.70 Å, none of the Fe1–Fe4 pairs at 2.70 Å and all of the Fe1–Fe1 pairs at 4.43 Å", "energy_meV_per_magnetic_atom": 69}]}, "ground_state": {"method": "r²SCAN", "program": "our DFT code", "energy_above_hull_meV_per_atom": 64}, "notes_on_the_results": {"notes": ["By their coarse meshes of k-points, the list's energies can be several meV off.", "Spins are parallel out to 2.71 Å, and opposed in all of the Fe1–Fe1 pairs at 4.40 Å and in all of the Fe4–Fe4 pairs at 4.42 Å. The spins form alternating (010) layers, 4.5 Å apart.", "This is the lowest state found from 24 collinear starts. The list's distances and energies, per Fe, are from rougher runs with fewer k-points, on the structure relaxed from parallel spins. With the two compared states relaxed and with the full k-points, this state lies 4.8 meV per Fe below parallel spins. The list leaves out further states, from +81 up."]}}